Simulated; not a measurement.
{"series": "SH on the dangling bonds in a stack of Al₂O₃ on Si(001)", "what_changes": "the site", "about": "These values are gathered from the members' own records, and the series may have further members that aren't given here. A pair of members is compared in the methods that have both. The methods disagree on it if two put it in opposite orders, each by more than any stated margin, and it's otherwise too close to tell if one is within that margin. Signs are counted likewise. A percentage is null where the mean size is within the margin. Agreement between methods doesn't show that they're right.", "quantities": [{"quantity": "the binding energy against the free atoms or radicals, in eV, with the Fermi level at mid-gap in Si", "methods_and_checks": ["Plane-wave PAW DFT, with waves that fade out about a cutoff of 510 eV and end at 561, the one k-point (¼, ¼, ¼) and 0.01 eV of Gaussian smearing. The meta-GGA r²SCAN and the screened hybrid HSE06 each relaxed all the atoms, at a fixed lattice. The learned potential PET-MAD proposed the forms. Each defect is in its lowest held charge, and a group such as OH is whole unless a note says otherwise. A layer's band edges are calculated apart, in the same functional on a k-mesh, and lined up by the potential at its inner atoms. They are the bulk material's, and lack a thin layer's confinement, though a monolayer's are those of the lone sheet. A crystal's have r²SCAN's shift from spin–orbit coupling, which nothing else has, and a glass's lie in the tails of its bands. Against 10 measured activation energies of H₂'s reaction with dangling bonds and of the H's loss, with zero-point terms, HSE06 was 0.35 eV off on average (16% of their size). That missed our marks, but beat predicting no change between like cases. The others' mean misses were: HISS 0.36 eV (17%), r²SCAN 0.39 eV (18%). At the Si and Ge of a channel, its barriers counted from H₂ in the gas were on average 0.33 eV too low (21%), and its energies to free an H atom 0.48 eV too high (18%). Some of the measured barriers count from H₂ dissolved in the oxide, which could move that first error by 0.1 eV (6%) either way. Those are all in Si, SiGe, SiC or SiO₂, and no other material's, passivant's or step's energy was checked. r²SCAN's anharmonic X–H stretches were on average 2.6% from 12 measured ones, some of them on free surfaces. That failed our check, as it did no better between like cases than predicting no change. Against 10 measured levels of dangling bonds at Si and SiC under SiO₂, HSE06 was 0.58 eV off on average (28% of the gap). That failed our check, as it did no better between like cases than predicting no change. On Si its +1/0 levels were on average 0.31 eV too low (28%), and its 0/−1 levels 0.13 eV too high (12%). On SiC those of a C adatom over a second-layer C, which may not be the measured centre, were 2.01 eV too high (62%). Against 46 measured levels of main-group defects in bulk crystals, placed in the middle of such stacks' channels, HSE06 gave a value for 43, and was 0.13 eV off on average (7% of the gap). That missed our marks, but beat predicting no change between like cases. Against 24 measured levels of transition metals placed likewise, HSE06 was 0.18 eV off on average (13% of the gap). That passed our check. Against 9 measured levels in insulators, which are less surely assigned, HSE06 gave a value for 7, and was 0.54 eV off on average (8% of the insulator's calculated gap), mostly too low. That missed our marks, but beat predicting no change between like cases. Against 36 measured valence offsets at insulators, HSE06 was 0.73 eV off on average (36% of their size), mostly too low. That missed our marks, but beat predicting no change between like cases. HSE06's isotropic hyperfine couplings were a median of 22% from 9 measured ones. That missed our marks, but beat predicting no change between like cases. For Al₂O₃ on Si(001), the HSE06 barrier for holes from Si into amorphous Al₂O₃, as a mean over its interfaces, is 0.44 eV (14%) under the median of 4 laboratories' measurements, which span 0.8 eV. For Al₂O₃ on Si(001), the HSE06 barrier for electrons from the valence edge of Si into amorphous Al₂O₃, as a mean over its interfaces, is 0.74 eV (22%) under the median of 2 laboratories' measurements. On Al₂O₃ on Si(001): The disorder of so small a cell leaves a built-in field of about 0.7 V/nm in the film, in HSE06, which shifts its levels with depth."], "members": [{"member": "a dangling bond on Si, backed by three Si, at H108, 0.9 Å into the Si from interface 1, the upper (001) face of Si under Al₂O₃", "note": "The stack was built round an H atom at this site, so a larger passivant may have less room than one that was there as the insulator grew. In HSE06 the passivant isn't only a cap, as it also bonds to other atoms: in charge 0, Al127. Such a charge's energies aren't those of one bond.", "HSE06": 1.7, "HISS": 1.7, "r²SCAN": 1.77}, {"member": "a dangling bond on Si, backed by two Si and one O, at H120, 0.6 Å into the Si from interface 2, the lower (001) face of Si under Al₂O₃", "note": "At mid-gap HSE06 has the charge −1 when bare, and 0 with the passivant. The stack was built round an H atom at this site, so a larger passivant may have less room than one that was there as the insulator grew. In HSE06 the passivant isn't only a cap, as it also bonds to other atoms: in charge 0, Al145. Such a charge's energies aren't those of one bond. Bare: In charge 0 the atoms ended in different forms in HSE06 and r²SCAN, so part of their difference is one of structure.", "HSE06": 3.38, "HISS": 3.49, "r²SCAN": 3.44}], "agreement": {"margin": 0.05, "all methods": {"on_each_member's_sign": {"agree": 2, "disagree": 0}, "on_each_pair's_order": {"agree": 1, "disagree": 0}}, "HISS against HSE06": {"on_each_member's_sign": {"agree": 2, "disagree": 0}, "on_each_pair's_order": {"agree": 1, "disagree": 0}, "mean_difference": 0.055, "mean_absolute_difference_as_percent_of_the_mean_size": 2.2, "mean_absolute_difference_in_changes_between_members_as_percent_of_their_mean_size": 6.5}, "r²SCAN against HSE06": {"on_each_member's_sign": {"agree": 2, "disagree": 0}, "on_each_pair's_order": {"agree": 1, "disagree": 0}, "mean_difference": 0.065, "mean_absolute_difference_as_percent_of_the_mean_size": 2.6, "mean_absolute_difference_in_changes_between_members_as_percent_of_their_mean_size": 0.6}}}, {"quantity": "the energy that passivation takes up, in eV, with atoms exchanged with their elements and the Fermi level at mid-gap in Si", "methods_and_checks": ["Plane-wave PAW DFT, with waves that fade out about a cutoff of 510 eV and end at 561, the one k-point (¼, ¼, ¼) and 0.01 eV of Gaussian smearing. The meta-GGA r²SCAN and the screened hybrid HSE06 each relaxed all the atoms, at a fixed lattice. The learned potential PET-MAD proposed the forms. Each defect is in its lowest held charge, and a group such as OH is whole unless a note says otherwise. A layer's band edges are calculated apart, in the same functional on a k-mesh, and lined up by the potential at its inner atoms. They are the bulk material's, and lack a thin layer's confinement, though a monolayer's are those of the lone sheet. A crystal's have r²SCAN's shift from spin–orbit coupling, which nothing else has, and a glass's lie in the tails of its bands. Against 10 measured activation energies of H₂'s reaction with dangling bonds and of the H's loss, with zero-point terms, HSE06 was 0.35 eV off on average (16% of their size). That missed our marks, but beat predicting no change between like cases. The others' mean misses were: HISS 0.36 eV (17%), r²SCAN 0.39 eV (18%). At the Si and Ge of a channel, its barriers counted from H₂ in the gas were on average 0.33 eV too low (21%), and its energies to free an H atom 0.48 eV too high (18%). Some of the measured barriers count from H₂ dissolved in the oxide, which could move that first error by 0.1 eV (6%) either way. Those are all in Si, SiGe, SiC or SiO₂, and no other material's, passivant's or step's energy was checked. r²SCAN's anharmonic X–H stretches were on average 2.6% from 12 measured ones, some of them on free surfaces. That failed our check, as it did no better between like cases than predicting no change. Against 10 measured levels of dangling bonds at Si and SiC under SiO₂, HSE06 was 0.58 eV off on average (28% of the gap). That failed our check, as it did no better between like cases than predicting no change. On Si its +1/0 levels were on average 0.31 eV too low (28%), and its 0/−1 levels 0.13 eV too high (12%). On SiC those of a C adatom over a second-layer C, which may not be the measured centre, were 2.01 eV too high (62%). Against 46 measured levels of main-group defects in bulk crystals, placed in the middle of such stacks' channels, HSE06 gave a value for 43, and was 0.13 eV off on average (7% of the gap). That missed our marks, but beat predicting no change between like cases. Against 24 measured levels of transition metals placed likewise, HSE06 was 0.18 eV off on average (13% of the gap). That passed our check. Against 9 measured levels in insulators, which are less surely assigned, HSE06 gave a value for 7, and was 0.54 eV off on average (8% of the insulator's calculated gap), mostly too low. That missed our marks, but beat predicting no change between like cases. Against 36 measured valence offsets at insulators, HSE06 was 0.73 eV off on average (36% of their size), mostly too low. That missed our marks, but beat predicting no change between like cases. HSE06's isotropic hyperfine couplings were a median of 22% from 9 measured ones. That missed our marks, but beat predicting no change between like cases. For Al₂O₃ on Si(001), the HSE06 barrier for holes from Si into amorphous Al₂O₃, as a mean over its interfaces, is 0.44 eV (14%) under the median of 4 laboratories' measurements, which span 0.8 eV. For Al₂O₃ on Si(001), the HSE06 barrier for electrons from the valence edge of Si into amorphous Al₂O₃, as a mean over its interfaces, is 0.74 eV (22%) under the median of 2 laboratories' measurements. On Al₂O₃ on Si(001): The disorder of so small a cell leaves a built-in field of about 0.7 V/nm in the film, in HSE06, which shifts its levels with depth."], "members": [{"member": "a dangling bond on Si, backed by three Si, at H108, 0.9 Å into the Si from interface 1, the upper (001) face of Si under Al₂O₃", "note": "The stack was built round an H atom at this site, so a larger passivant may have less room than one that was there as the insulator grew. In HSE06 the passivant isn't only a cap, as it also bonds to other atoms: in charge 0, Al127. Such a charge's energies aren't those of one bond.", "HSE06": -0.35, "HISS": -0.47, "r²SCAN": -0.33}, {"member": "a dangling bond on Si, backed by two Si and one O, at H120, 0.6 Å into the Si from interface 2, the lower (001) face of Si under Al₂O₃", "note": "At mid-gap HSE06 has the charge −1 when bare, and 0 with the passivant. The stack was built round an H atom at this site, so a larger passivant may have less room than one that was there as the insulator grew. In HSE06 the passivant isn't only a cap, as it also bonds to other atoms: in charge 0, Al145. Such a charge's energies aren't those of one bond. Bare: In charge 0 the atoms ended in different forms in HSE06 and r²SCAN, so part of their difference is one of structure.", "HSE06": -2.04, "HISS": -2.26, "r²SCAN": -2.0}], "agreement": {"margin": 0.05, "all methods": {"on_each_member's_sign": {"agree": 2, "disagree": 0}, "on_each_pair's_order": {"agree": 1, "disagree": 0}}, "HISS against HSE06": {"on_each_member's_sign": {"agree": 2, "disagree": 0}, "on_each_pair's_order": {"agree": 1, "disagree": 0}, "mean_difference": -0.17, "mean_absolute_difference_as_percent_of_the_mean_size": 14.2, "mean_absolute_difference_in_changes_between_members_as_percent_of_their_mean_size": 5.9}, "r²SCAN against HSE06": {"on_each_member's_sign": {"agree": 2, "disagree": 0}, "on_each_pair's_order": {"agree": 1, "disagree": 0}, "mean_difference": 0.03, "mean_absolute_difference_as_percent_of_the_mean_size": 2.5, "mean_absolute_difference_in_changes_between_members_as_percent_of_their_mean_size": 1.2}}}]}